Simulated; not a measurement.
{"formula": "Pt6Zn3Ga", "space_group": "P2_1/m", "property": "relaxed structure and formation energy", "method": {"name": "r²SCAN", "program": "our DFT code", "known_error": "On alloys and other crystals with few anions or none in our tests, it missed measured formation enthalpies by 0.05 eV per atom and volumes by 1.5% on average. Its competing phases and elements may have used any of our builds. Put on one zero, their energies agreed within 0.13 meV per atom in nine of ten, but about one magnetic run in fifty ended in another state."}, "notes": ["A learned potential took the relaxation's first steps, and DFT finished it. No distortion of lower symmetry was looked for, except any that an order of spins or orbitals brings, so the crystal may be unstable against one.", "The values with spin–orbit coupling rest on a further run, with no atom moved. All the others leave it out. In our tests on six compounds, our DFT code and VASP differed by 0.01 eV per atom on average in the coupling's effect on the formation energy.", "The hull is built from a list of measured and predicted phases of these elements, in the same method. Most of those were relaxed by a learned potential and then loosely by DFT, which in a few left the potential's cell as it was.", "In our tests the cohesive energies of 22 transition metals missed by 0.4 eV per atom on average, and a compound carries its elements' errors in proportion.", "The states at the Fermi level are averaged over about 0.1 eV.", "A label such as Pt1 counts that element's sites, in the structure's order.", "The formation energy is relative to fcc Pt, hcp Zn and α-Ga.", "Our list of phases has no other structure of this formula, so none was compared."], "structure": {"cell": {"a": 8.386, "b": 3.972, "c": 8.793, "beta": 94.95}, "sites": [["Pt", "2e", 0.0373, 0.25, 0.3988], ["Pt", "2e", 0.2393, 0.25, 0.9979], ["Pt", "2e", 0.3415, 0.25, 0.3038], ["Pt", "2e", 0.4406, 0.25, 0.6035], ["Pt", "2e", 0.6381, 0.25, 0.1824], ["Pt", "2e", 0.8704, 0.25, 0.805], ["Zn", "2e", 0.1564, 0.25, 0.6981], ["Zn", "2e", 0.7478, 0.25, 0.5058], ["Zn", "2e", 0.945, 0.25, 0.1038], ["Ga", "2e", 0.57, 0.25, 0.8849]], "relaxed_in": "r²SCAN", "before_relaxation": {"source": "a calculated one from the Alexandria database", "space_group": "P2_1/m", "cell": {"a": 8.473, "b": 4.012, "c": 8.871, "beta": 94.87}, "sites": [["Pt", "2e", 0.0385, 0.25, 0.3991], ["Pt", "2e", 0.2411, 0.25, 0.9982], ["Pt", "2e", 0.3421, 0.25, 0.3031], ["Pt", "2e", 0.4409, 0.25, 0.6027], ["Pt", "2e", 0.6391, 0.25, 0.184], ["Pt", "2e", 0.8694, 0.25, 0.8047], ["Zn", "2e", 0.1559, 0.25, 0.698], ["Zn", "2e", 0.7477, 0.25, 0.5057], ["Zn", "2e", 0.9455, 0.25, 0.1035], ["Ga", "2e", 0.5686, 0.25, 0.8852]]}}, "values": {"formation_energy_eV_per_atom": -0.531, "energy_above_hull_meV_per_atom": 45, "cohesive_energy_eV_per_atom": 4.67, "band_gap_eV": 0.0, "states_at_fermi_level_per_eV_per_atom": 0.35, "unenhanced_sommerfeld_coefficient_mJ_per_K2_per_mol_of_atoms": 0.83, "density_g_per_cm3": 16.35, "volume_Å3_per_atom": 14.59, "magnetic_order": "none", "formation_energy_with_spin_orbit_eV_per_atom": -0.499, "band_gap_with_spin_orbit_eV": 0.0, "states_at_fermi_level_with_spin_orbit_per_eV_per_atom": 0.36, "dimensions_of_bonding": 3, "is_polar": false, "nearest_neighbours_Å": {"Pt–Zn": 2.59, "Pt–Ga": 2.61, "Pt–Pt": 2.69}, "neighbours": {"Pt1": "7 Zn at 2.64 to 2.76 Å and 5 Pt (1 at 2.75, 2 at 2.77 and 2 at 2.83 Å) [cuboctahedron]", "Pt2": "4 Zn (2 at 2.63, 1 at 2.67 and 1 at 2.71 Å), 3 Ga (2 at 2.70 and 1 at 3.03 Å) and 5 Pt (1 at 2.75, 2 at 2.79 and 2 at 2.84 Å)", "Pt3": "8 Pt at 2.69 to 2.79 Å, 2 Ga at 2.73 Å and 2 Zn at 2.74 Å [cuboctahedron]", "Pt4": "4 Zn (1 at 2.59, 2 at 2.66 and 1 at 2.78 Å), 1 Ga at 2.61 Å and 7 Pt at 2.69 to 2.93 Å [cuboctahedron]", "Pt5": "3 Ga (1 at 2.63 and 2 at 2.68 Å), 4 Zn (1 at 2.72, 2 at 2.78 and 1 at 2.91 Å) and 5 Pt (3 at 2.79 and 2 at 2.85 Å) [cuboctahedron]", "Pt6": "5 Zn (2 at 2.60, 2 at 2.65 and 1 at 2.74 Å), 1 Ga at 2.67 Å and 6 Pt (2 at 2.78, 2 at 2.83 and 2 at 2.84 Å) [cuboctahedron]", "Zn1": "8 Pt at 2.59 to 2.78 Å and 4 Zn (2 at 2.82 and 2 at 2.84 Å) [cuboctahedron]", "Zn2": "10 Pt at 2.66 to 2.91 Å and 2 Zn at 2.84 Å [cuboctahedron]", "Zn3": "8 Pt at 2.60 to 2.72 Å and 4 Zn (2 at 2.82 and 2 at 2.90 Å) [cuboctahedron]", "Ga": "10 Pt at 2.61 to 3.03 Å and 2 Ga at 3.14 Å"}, "shortest_distances_of_other_pairs_Å": {"Zn–Ga": 3.54}, "lowest_mixture_of_other_formulas": [{"formula": "Pt5Zn2Ga", "space_group": "Pbam", "share_of_atoms": 0.8, "formation_energy_eV_per_atom": -0.563, "structure_is_from": "Alexandria"}, {"formula": "PtZn", "space_group": "P4/mmm", "share_of_atoms": 0.2, "formation_energy_eV_per_atom": -0.632, "structure_is_from": "the Materials Project"}], "energy_above_that_mixture_meV_per_atom": 45}, "notes_on_the_results": {"notes": ["No lower state came from starting with parallel or opposed spins."]}, "run_times": {"relaxation_and_ground_state": ["The learned potential PET-MAD, first guess at the structure, which DFT may not use (20 atoms): 15 s on 4 vCPUs (Intel Xeon).", "Our DFT code, r²SCAN single point (20 atoms, 36 k-points, spin-polarised): 34 s on 4 vCPUs (Intel Xeon).", "Our DFT code, r²SCAN single point, 11 runs: from 7 s (20 atoms, 108 k-points, light settings) to 60 s (40 atoms, 60 k-points, spin-polarised, light settings) on 16 vCPUs, summing to 4.7 min.", "Our DFT code, r²SCAN relaxation (20 atoms, 140 k-points, 6 steps): 30 s on 16 vCPUs (Intel Xeon).", "Our DFT code, r²SCAN single point with band energies (20 atoms, 150 k-points, bands at 228 k-points): 41 s on 16 vCPUs (AMD EPYC).", "Our DFT code, r²SCAN single point with density of states (20 atoms, 72 k-points, 576-point k-mesh for the density of states): 13 s on 16 vCPUs (AMD EPYC).", "Our DFT code, r²SCAN+SOC single point with density of states (20 atoms, 72 k-points, 576-point k-mesh for the density of states): 1.9 min on 16 vCPUs (Intel Xeon).", "Together these used 2.2 vCPU-hours."]}}